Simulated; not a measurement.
{"step": "SiC* → C* + Si*", "face": "NiAl(110)", "about": "Part of a survey of atoms and small clusters of C, B, Si and P, some with N or O, which a precursor or co-reactant might leave in the thermal atomic layer deposition of NiAl on itself. The slab was cut from the crystal at rev-vdW-DF2's lattice (a = 2.881 Å), and is 6.2 Å thick, with its lowest 50% of atoms held and Al and Ni outermost. In rev-vdW-DF2 it had the lowest surface energy of 8 endings of 5 low-index faces that aren't polar, each in its smallest cell, at chemical potentials midway between those of the film's equilibria with its two neighbouring solids. In rev-vdW-DF2's tests of this slab with Cl, CO and an adatom, a finer k-mesh than the energies' moved an energy of adsorption by up to 0.02 eV (1.2%), a wider cell (where the site was the same) by 0.01 eV (1.1%), and more held layers by 0.04 eV (2.9%), where the percentages are of those energies' mean size.", "method": "Plane-wave PAW DFT in our DFT code. rev-vdW-DF2 made the structures and vibrations, from starts that learned potentials proposed, and r²SCAN+rVV10, optB88-vdW and RPBE are single points on those structures. optB88-vdW is close kin to rev-vdW-DF2, so their agreement shows little, and RPBE has no dispersion, so it binds large fragments too weakly. A star marks what is adsorbed. Each fragment is alone in its cell on a clean face, where a film that grows is crowded and rough. Energies are electronic, with no zero-point energy unless they say so. The slab is Al32Ni32, with its lowest 32 atoms held, in a cell of 0.94 nm² by 22.5 Å, with a dipole correction. Its k-mesh is 2×2 shifted for structures and 3×3 for energies, which are extrapolated from a Gaussian smearing of 0.2 eV. Each energy had a search for lower electronic states. rev-vdW-DF2's also tested for a magnet, and the other methods have spin only where it found one. Wavenumbers are with the slab held still, so by the reduced mass the stretch of a bond to one of its atoms is too low, by up to about half where that atom is much the lighter. Reactants and products are each at their lowest found, and apart, from runs that aren't among those timed here. Atoms count as bonded within 1.22 times the sum of their covalent radii plus 0.1 Å, and hollows of different stacking aren't told apart.", "search": "The learned potential PET-MAD began 18 scans and 40 guesses with the bonds half made, and refined the lowest, which it also tried at 24 other places. Another learned potential climbed from 32 copies of the lowest tops. DFT tried 4 of the lowest paths, and a lower one may exist. Moves between sites and conformers are taken to be faster than the step. One calculator jumped between all these structures, which is the likely cause of any warning on its trajectory's energy.", "known_errors": ["Against 15 barriers of small molecules on Ru, Rh, Ir and NiAl, derived from measurements (three are those of functionals that match molecular beams, one of them RPBE), the mean absolute error was 0.41 eV (46% of the mean size) in rev-vdW-DF2, 0.50 (55%) in r²SCAN+rVV10, 0.35 (39%) in optB88-vdW and 0.16 (18%) in RPBE. On average rev-vdW-DF2 put the 7 from the gas 0.56 eV (77%) too low, the 5 splittings on the surface 0.29 eV (31%) too low and the 3 recombinations 0.28 eV (22%) too high. In rev-vdW-DF2, 29 differences between them of over 0.2 eV (0.87 on average) were 58% off, and 86% had the right sign. So rev-vdW-DF2 missed our pass mark (0.2 eV and 25%, with differences under 50% off and 85% right in sign). RPBE met it. Trends between faces are barely tested. No measured case had a halogen, a precursor or a large ligand, or was on Mo or a silicide.", "No measured case had B, Si, P, a bare cluster or a C–C scission, and the error in an energy of formation grows with each atom.", "A random 162 steps were searched again on PET-MAD alone, about three times as hard and from another seed. In rev-vdW-DF2 its top was over 0.1 eV lower (about 14% of a typical barrier) in 24, and that much higher in 11. Only 10 of the lower ones were converged saddles that lead to the products, and those were at most 0.5 eV lower.", "As a test of the program alone, VASP made r²SCAN+rVV10 single points on the same structures for 1099 steps of smaller fragments without spin. Its barriers differed from our DFT code's by a mean 0.004 eV (0.6% of their mean size), and by at most 0.03."], "outcome": "The top is a saddle that was converged on DFT's forces, with a negative curvature along its mode. DFT relaxations from its two sides gave the structures before and after it. Those could stop at 0.05 eV/Å, so either may be a shelf and no true minimum.", "top_above_the_reactants_eV": {"rev-vdW-DF2": 0.76, "r²SCAN+rVV10": 0.76, "optB88-vdW": 0.75, "RPBE": 0.78, "range": "0.03 eV, 4% of their mean size (0.01 eV without RPBE)"}, "reaction_energy_eV": {"rev-vdW-DF2": -0.05, "r²SCAN+rVV10": -0.15, "optB88-vdW": -0.03, "RPBE": 0.02, "range": "0.17 eV, of values near zero (0.12 eV without RPBE)", "signs": "too near zero to tell"}, "rates": {"about": "By transition-state theory, at kT/h over the highest in free energy of the top and the two sides, with no tunnelling, diffusion or count of equivalent paths. Where two fragments meet, a constant is per site, and is to be multiplied by both coverages. The adsorbate's atoms vibrate harmonically on a rigid slab, with imaginary modes and those under 50 cm⁻¹ raised to that, which understates the entropy of what is loosely bound.", "°C": [200, 300, 400], "forward": {"rev-vdW-DF2_zero_point_change_to_the_top_eV": -0.01, "rev-vdW-DF2_prefactor_over_the_top_at_300_°C_per_s": "2.5e+12", "log10_rate_constant_per_s": {"rev-vdW-DF2": [4.4, 5.8, 6.8], "r²SCAN+rVV10": [4.4, 5.8, 6.8], "optB88-vdW": [4.4, 5.8, 6.8], "RPBE": [4.2, 5.6, 6.6], "range": [0.2, 0.2, 0.2], "range_without_RPBE": [0.0, 0.0, 0.0]}}, "backward": {"rev-vdW-DF2_zero_point_change_to_the_top_eV": -0.02, "rev-vdW-DF2_prefactor_over_the_top_at_300_°C_per_s": "4.9e+12", "log10_rate_constant_per_s": {"rev-vdW-DF2": [4.3, 5.8, 6.8], "r²SCAN+rVV10": [3.1, 4.8, 6.0], "optB88-vdW": [4.5, 5.9, 7.0], "RPBE": [4.7, 6.1, 7.1], "range": [1.6, 1.3, 1.1], "range_without_RPBE": [1.4, 1.1, 1.0]}}}, "in_rev-vdW-DF2": {"apart": {"SiC*": "C to 2 Al and 2 Ni; Si to 2 Al and 1 Ni", "C*": "C to 3 Al and 2 Ni", "Si*": "Si to 2 Al and 2 Ni"}, "along_the_path": {"before": {"eV_against_the_top_on_the_structures_mesh": -0.79, "parting_C1–Si2_Å": 1.83, "bonded": "C to 2 Al and 2 Ni; Si to 2 Al and 1 Ni"}, "top": {"eV_against_the_top_on_the_structures_mesh": 0.0, "parting_C1–Si2_Å": 2.83, "bonded": "C to 3 Al and 2 Ni; Si to 2 Al and 2 Ni"}, "after": {"eV_against_the_top_on_the_structures_mesh": -0.7, "parting_C1–Si2_Å": 5.16, "bonded": "C to 3 Al and 2 Ni; Si to 2 Al and 2 Ni"}}, "at_the_top": {"bonds_to_the_slab_Å": {"C1–Ni(s)": [1.83, 1.84], "C1–Al(s)": [2.05, 2.06, 2.4], "Si2–Al(s)": [2.45, 2.47], "Si2–Ni(s)": [2.5, 2.63]}, "bader_charge_e": -2.2, "bader_charges_e": {"C1": -1.76, "Si2": -0.43}, "work_function_eV": {"clean": 4.89, "with_it": 4.91}, "d_band_centre_of_the_bonded_atoms_when_clean_eV": -1.53, "largest_move_of_a_slab_atom_Å": 0.41, "wavenumbers_cm-1": "26i 230 259 292 526 711", "structure_Å": "C1 0.00 0.00 0.41; Si2 0.80 -2.37 1.72; Al(s) -0.01 0.02 -1.99; Al(s) -1.66 1.15 0.09; Al(s) 1.78 -0.94 -0.03; Ni(s) 0.98 1.49 -0.04; Ni(s) -1.01 -1.48 0.03; Al(s) -0.15 -3.75 -0.06; Ni(s) 2.32 -3.36 -0.01"}}, "run_times": ["a search for a fragment's poses with the learned potential PET-MAD (66 atoms): 117 s on 16 vCPUs (Intel Xeon).", "a search for a step's saddles with the learned potential PET-MAD (66 atoms): 340 s on 16 vCPUs (Intel Xeon).", "rev-vdW-DF2 search for a saddle and its ends in our DFT code, with the learned potential PET-MAD choosing the steps, 2 runs (66 atoms): 187 to 787 s each on 16 vCPUs (AMD EPYC, Intel Xeon).", "rev-vdW-DF2 relaxation of a slab in our DFT code (64 atoms): 23 s on 16 vCPUs (AMD EPYC).", "rev-vdW-DF2 single point on a slab in our DFT code, with a search for lower electronic states, 3 runs (64 to 66 atoms): 11 to 148 s each on 16 vCPUs (AMD EPYC).", "r²SCAN+rVV10 single point on a slab in our DFT code, with a search for lower electronic states, 2 runs (64 to 66 atoms): 71 to 76 s each on 16 vCPUs (AMD EPYC).", "optB88-vdW single point on a slab in our DFT code, with a search for lower electronic states, 2 runs (64 to 66 atoms): 18 to 71 s each on 16 vCPUs (AMD EPYC, Intel Xeon).", "RPBE single point on a slab in our DFT code, with a search for lower electronic states, 2 runs (64 to 66 atoms): 17 to 107 s each on 16 vCPUs (AMD EPYC, Intel Xeon).", "searches for saddles and their ends with a learned potential, and not DFT (66 atoms): 14 s on one shared H100.", "rev-vdW-DF2 force constants of an adsorbate by finite differences in our DFT code (66 atoms): 353 s on 16 vCPUs (Intel Xeon)."]}